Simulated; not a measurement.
{"property": "binding energies and charge levels of a defect pair", "host": "wurtzite GaN", "formula": "GaN", "space_group": "P6_3mc", "defect": "Ge on a site of Ga next to P on a site of N", "symbol": "Ge_Ga–P_N", "method": "The defects' values and the gaps are calculated by DFT, and not measured. The main ones are the hybrid HSE06's, with r²SCAN's beside them where those were obtained. The program is the DFT code, a plane-wave PAW code, at 420 eV, with one mean-value k-point in each supercell. In every functional the cell is held at r²SCAN's lattice, and the host's sites and the distances between them are r²SCAN's. At each charge r²SCAN relaxed many starts in the small cell (sites, bonds made or broken, spins and random moves), and the best of those in the main cell. HSE06 then relaxed the best few at the charges that might be stable, with further starts where a carrier might settle on one atom. Charged cells have Kumagai and Oba's correction (Phys. Rev. B 89, 195205), by our own code, with the static permittivity. Band edges are the perfect crystal's in the same functional, a hybrid's from a coarse mesh plus r²SCAN's change to a fine one, and they aren't shifted to the measured gap. As a check of the size, r²SCAN's lowest structures were relaxed again in the large cell. There is no spin–orbit coupling, dispersion term or vibrational energy. Each run's spin is collinear and fixed. Open shells with no net spin were tried only on dangling bonds in a covalent crystal, or where some moments had turned over by themselves. Holes on separate anions were mostly tried only with parallel spins, so their net spin is undecided.", "known_error": "Against 60 measured levels of pairs, most of them in Si and none a deep one in an oxide, this method's HSE06 missed by 0.09 eV on average and by at most 0.42, so close levels or spins may be in the wrong order, and 14 of the 60 came out metastable or at or beyond a band's edge. Against 18 measured binding energies HSE06 missed by 0.21 eV on average and by at most 0.74, nearly always binding too strongly. Other functionals' values weren't checked against measurements. Levels in wide-gap oxides and nitrides are probably less sure, since they move with the share of exact exchange. The large cell moved about 95% of r²SCAN's levels and bindings by 0.09 eV or less, though it tends to move a layered host's further. Searching 61 defects again, with three times the random moves, found a lower state in HSE06 for 5 of them, by 0.2 to 0.5 eV, and at 7 of 183 stable charges.", "definitions": "The two parts are nearest neighbours of their kinds of site, and an interstitial lies beside its partner or on an atom beside it. A binding energy is the separate parts' energy less the pair's, so it's positive where they attract. At a fixed charge the parts share it in the cheapest way that their counted states allow, which may leave a hole (h⁺) or an electron (e⁻) to the crystal. At a given Fermi level each has its own stable charge, and electrons come and go at that level. A neutral defect is the lowest of its neutral state and its charged ones with their carriers given to the crystal, at the band's edge or self-trapped. Each charge has the lowest sites, shape and spin that were found for it, so a level may join states on unlike sites. Levels are thermodynamic. Stable charges, structures and unlabelled values are HSE06's. A level at or just beyond an edge is of a localised state, and may lie inside the real gap, above all where HSE06's is too narrow. Another functional's values are for the same charges, from its own valence band, and may lie outside its own gap. They're left out where no such state was obtained in it, or its lowest isn't counted. A state isn't counted if a carrier has over 30% of its weight spread on the far half of the atoms, so shallow, hydrogen-like levels are missing, and such a donor or acceptor shows as charged across the gap. Nor is one in which the host breaks down at an extreme charge, by joining its anions with more holes than the parts bring or by further atoms leaving their sites, though most that have a milder charge's shape do count, as do most pairs with v_O at +2. Such states weren't searched in full. A state's energy is its cell's less the perfect cell's, with its electrons exchanged at the valence band's top and no reservoir for its atoms. Its nearest atoms are in Å from its middle. An atom's moment is the spin in its share of the cell, which can be a neighbour's dangling bond's. A small v is a vacancy.", "notes_with_values_in_HSE06_unless_they_name_another_method": [], "band_gap_eV": {"HSE06": 3.2, "r2SCAN": 2.35}, "binding_energies": {"at_fixed_charge": [{"reaction": "Ge_Ga(+1) + P_N(0) → Ge_Ga–P_N(+1)", "binding_eV": {"HSE06": 0.14, "r2SCAN": 0.14, "r2SCAN_in_the_large_cell": 0.14}}], "by_fermi_level_in_HSE06": [{"fermi_level": "the valence band's top", "reaction": "Ge_Ga(+1) + P_N(+1) + e⁻ → Ge_Ga–P_N(+1)", "binding_eV": {"HSE06": -0.02}}, {"fermi_level": "mid-gap", "reaction": "Ge_Ga(+1) + P_N(0) → Ge_Ga–P_N(+1)", "binding_eV": {"HSE06": 0.14}}, {"fermi_level": "the conduction band's bottom", "reaction": "Ge_Ga(+1) + P_N(0) → Ge_Ga–P_N(+1)", "binding_eV": {"HSE06": 0.14}}], "between_neutral_defects_in_HSE06": {"binding_eV": {"HSE06": 0.14}, "with_their_carriers_in_the_crystal": ["Ge_Ga–P_N(+1)", "Ge_Ga(+1)"]}, "further_apart_in_r2SCAN": {"charge": 1, "about": "Some pairings beyond nearest neighbours, on the nearest pair's kinds of site, each relaxed once at its spin, with no search. A negative energy means that it's bound more strongly.", "pairings": [{"sites_apart_Å": 3.23, "energy_above_the_nearest_pair_eV": {"r2SCAN": 0.27}}, {"sites_apart_Å": 3.73, "energy_above_the_nearest_pair_eV": {"r2SCAN": 0.19}}, {"sites_apart_Å": 3.74, "energy_above_the_nearest_pair_eV": {"r2SCAN": 0.16}}, {"sites_apart_Å": 4.54, "energy_above_the_nearest_pair_eV": {"r2SCAN": 0.12}}]}}, "stable_charges_in_HSE06": [1], "charge_transition_levels": [], "parts_alone": {"Ge_Ga": {"stable_charges_in_HSE06": [1], "charge_transition_levels": []}, "P_N": {"stable_charges_in_HSE06": [1, 0], "charge_transition_levels": [{"transition": "(+1/0)", "above_valence_band_eV": {"HSE06": 0.16, "r2SCAN": -0.08, "r2SCAN_in_the_large_cell": -0.07}, "below_conduction_band_in_HSE06_eV": 3.04}]}}, "states": [{"method": "HSE06", "charge": 3, "stable_for_fermi_levels_eV": null, "net_spin_μB": 0, "structure": "One Ge lies 0.36 Å from a 4-fold site of Ga, with 3 N at 1.83 to 1.88 Å and 1 P at 2.18 Å. One P lies 0.49 Å from a 4-fold site of N, with 1 N at 1.86 Å, 1 Ge at 2.18 Å and 3 Ga at 2.38 to 2.53 Å. Those two atoms are 2.18 Å apart. Of the host's other atoms, these have drawn together: Ga–Ga from 3.18 to 2.66 Å, Ga–Ga from 3.18 to 2.66 Å and Ga–N from 3.23 to 2.19 Å. Of the host's other atoms, these have drawn apart: Ga–N from 1.95 to 3.23 Å.", "energy_eV": {"HSE06": -882.903}, "of_which_Kumagai_Oba_correction_eV": 1.609}, {"method": "HSE06", "charge": 1, "stable_for_fermi_levels_eV": [0.0, 3.2], "net_spin_μB": 0, "structure": "One Ge lies on a 4-fold site of Ga, with 3 N at 1.87 to 1.88 Å and 1 P at 2.18 Å. One P lies on a 4-fold site of N, with 1 Ge at 2.18 Å and 3 Ga at 2.23 to 2.24 Å. Those two atoms are 2.18 Å apart.", "energy_eV": {"HSE06": -883.791}, "of_which_Kumagai_Oba_correction_eV": 0.246, "nearest_atoms": ["Ge -0.89 -0.51 0.37", "P 0.89 0.51 -0.37", "N -2.34 0.45 -0.31", "N -0.78 -2.25 -0.31", "N -0.77 -0.44 2.24", "Ga 0.87 2.60 0.40", "Ga 2.69 -0.55 0.40", "Ga 0.88 0.50 -2.61"]}], "search": {"charges_tried": [-1, 0, 1, 2, 3], "r2SCAN_relaxations_in_the_small_cell": 238, "r2SCAN_relaxations_in_the_main_cell": 14, "HSE06_relaxations": 4}, "host_crystal": {"lattice": "relaxed in r²SCAN", "primitive_cell_Å": ["3.1830 0.0000 0.0000", "-1.5915 2.7566 0.0000", "0.0000 0.0000 5.1833"], "atoms_Å": ["Ga 0.0000 1.8377 0.0001", "Ga 1.5915 0.9189 2.5917", "N 0.0000 1.8377 1.9530", "N 1.5915 0.9189 4.5447"], "static_permittivity_in_r2SCAN_xx_yy_zz": [9.6, 9.6, 10.6], "supercells": {"small": {"atoms": 72, "nearest_image_Å": 9.9}, "main": {"atoms": 156, "nearest_image_Å": 12.6, "matrix": [[3, -1, 1], [-2, -3, 2], [1, -2, -2]], "k_point": [0.23, 0.27, 0.25]}, "large": {"atoms": 312, "nearest_image_Å": 16.4}}}, "run_times": ["search of many r²SCAN relaxations, four at a time, in the small cell, 8 runs (72 atoms): 565 to 1,145 s each on 16 vCPUs (AMD EPYC, Intel Xeon).", "r²SCAN relaxation, in the main cell, 20 runs: 49 to 256 s each on 8 vCPUs (AMD EPYC, Intel Xeon).", "HSE06 band edges, in the primitive cell (4 atoms): 11 s on 32 vCPUs (AMD EPYC).", "r²SCAN band edges, in the primitive cell, 2 runs (4 atoms): 6 to 9 s each on 32 vCPUs (AMD EPYC).", "HSE06 relaxation, in the main cell, 5 runs: 6 to 7 s each on one H100.", "r²SCAN relaxation, in the large cell: 58 s on 32 vCPUs (AMD EPYC).", "r²SCAN relaxation, in the large cell: 6 s on one H100."]}